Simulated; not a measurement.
{"formula": "CaGeO3", "space_group": "Pnma", "property": "point defect", "of": {"defect": "Ge on Ca's site"}, "method": {"name": "r²SCAN supercell at one k-point, searched from several starting structures in PBEsol, corrected for its size, and set against HSE06's band edges", "program": "VASP 6.6.1, with our DFT code for the band edges and the permittivity, and pydefect 0.10.1 for the correction", "known_error": "This sort of defect wasn't checked systematically, but donors' levels deeper than 0.1 eV were 0.4 eV from measured ones on average, and anion vacancies' 0.6 eV; formation energies were 0.5 eV off for Schottky and Frenkel pairs, nearly all in halides, and a like calculation of neutral oxygen vacancies was 0.8 eV off."}, "notes": ["Charges from +2 to 0 were calculated, in a supercell of 80 atoms whose images lie 10.5 Å apart. There, at one mean-value k-point, away from Γ, VASP relaxed twelve defect structures with PBEsol, and then, with r²SCAN, the best at each charge that the defect held. A relaxation stops, often at its first step in the second functional, once it is predicted to gain under 4 meV more in the first or 8 meV in the second, and that gain is counted. One that runs out of steps may have up to 50 meV left. The size correction (after Kumagai and Oba) uses a static permittivity of 17.1 to 19.0 by axis.", "The remaining notes are on the crystal's structure and ground state.", "A real form can lie above another if it is made at high pressure or temperature. DFT can also misrank two forms, as r²SCAN puts rutile above anatase, and hcp Co above bcc.", "The gap in r²SCAN is typically 20 to 30% too narrow, by our tests."], "caution": "Some of these results are doubtful; see the notes after them.", "values": {"host_band_gap_eV": 3.88, "stable_charges": [2, 0], "further_charges_may_be_stable": true, "transition_levels": [{"charges": "+2/0", "above_valence_band_eV": 2.38, "below_conduction_band_eV": 1.51}], "formation_energy_with_fermi_level_at_valence_band_top_eV": {"+2": -2.73, "+1": -0.31, "0": 2.02}, "formation_energy_with_fermi_level_in_mid_gap_eV": 1.15, "growth_for_these_energies": {"favours_the_defect": "most", "chemical_potentials_from_elements_at_0_K_eV": {"Ge": 0.0, "Ca": -4.17}, "in_equilibrium_with": ["the phases into which the crystal would decompose, in its place", "elemental Ge", "solid CaGe₂O₅ from the Materials Project", "solid Ca₂GeO₄ from the Materials Project"]}, "opposite_growth": {"chemical_potentials_from_elements_at_0_K_eV": {"Ge": -3.44, "Ca": -5.89}, "in_equilibrium_with": ["the phases into which the crystal would decompose, in its place", "O₂ gas at 1000 K and 1 bar", "solid CaGe₂O₅ from the Materials Project", "solid Ca₂GeO₄ from the Materials Project"], "adds_to_formation_energy_eV": 1.72}, "capture_of_a_carrier": {"charge_before": 0, "captures": "hole", "zero_phonon_line_eV": 2.33, "relaxation_energy_eV": 1.39, "mean_phonon_energy_meV": 41, "huang_rhys_factor": 34.0, "classical_barrier_to_nonradiative_capture_eV": 0.16, "emission_peak_if_radiative_eV": 0.94, "emission_width_at_300_K_eV": 0.69}}, "structure": {"cell": {"a": 5.285, "b": 7.449, "c": 5.261}, "sites": [["Ca", "4c", 0.035, 0.25, 0.493], ["Ge", "4a", 0, 0, 0], ["O", "4c", 0.4882, 0.25, 0.5676], ["O", "8d", 0.2145, 0.5351, 0.7136]], "relaxed_in": "r²SCAN", "starting_structure": "a calculated one from the Materials Project"}, "ground_state": {"method": "r²SCAN", "program": "our DFT code", "energy_above_hull_meV_per_atom": 65, "magnetic_order": "none"}, "notes_on_the_results": {"notes": ["Aligned by the mean electrostatic potential, HSE06's valence-band top lies 0.83 eV below r²SCAN's, and its conduction-band bottom 0.21 eV above r²SCAN's, whose gap is 2.85 eV with the supercell's settings. Unless it is said below, a deep level stays put while those edges move, so its depth changes by that edge's shift.", "The level (+2/0) takes more than one electron at once, but there the charge +1 lies 0.05 eV higher, so near that a negative U isn't shown.", "At a charge of +2, it has 6 O at 1.91 to 2.16 Å, where Ca had 8 O at 2.32 to 2.60 Å (of which 2 O are now 2.98 to 3.03 Å away), and lies 0.4 Å off the site. At a charge of 0, it has 8 O at 2.22 to 2.70 Å, where Ca had 8 O at 2.32 to 2.60 Å.", "These energies put the crystal 56 meV per atom above its competing phases of other formulas, so it is taken as level with them, which narrows the chemical potentials' range or fixes them.", "At a charge of 0 the defect can capture a hole from the valence-band top, which frees 2.33 eV. The atoms then move, by 5.4 amu^½ Å in mass-weighted distance, and give 1.39 eV to phonons, so the emission peaks at 0.94 eV. Of that relaxation, 0.39 eV is the correction for the cell's size, mostly for the ions' polarisation beyond it. The motion and its forces are only those within the cell. By the forces that set off that motion, the phonons' mean energy is 41 meV, and so the Huang–Rhys factor is 34. That makes the band 0.56 eV wide at half its height in the cold, and 0.69 eV at 300 K. The two states' parabolas cross 0.16 eV up, which is the classical barrier to capture without light. Any error in HSE06's gap passes into these energies. This capture is at the level (+1/0), 2.33 eV above the valence-band top and 1.55 eV below the conduction-band bottom. That isn't among the levels above, since the state at a charge of +1 misses being stable by 0.05 eV where it comes nearest. In that state, with one unpaired electron and 42% of the atoms' spin on one Ge, it has 5 O at 1.96 to 2.21 Å, where Ca had 8 O at 2.32 to 2.60 Å (of which 3 O are now 2.74 to 2.96 Å away), and lies 0.5 Å off the site. Stiff modes rule the phonons' mean energy, so the Huang–Rhys factor is a lower bound. The hole is taken from its band's edge, though by this method it first traps itself in this crystal, by 0.39 eV, which would lower the zero-phonon line by as much. In our tests in GaN, this method's emission peaks were 0.15 to 0.9 eV too low.", "No run was made at a negative charge, since the search stops where PBEsol shows no level of the defect's own for more electrons, so such a state isn't ruled out.", "O₂ is taken as no richer than at 1000 K and 1 bar, and all else is at 0 K. With the Fermi level less than 1.37 eV above the valence-band top its energy is below zero, so it would form until it had pushed the Fermi level back. No growth is in equilibrium with so unstable a crystal. Its own atoms' chemical potentials are on average 0.06 eV higher than those that are used, and one element's may be many times that, which would shift the formation energies, but not the levels.", "Only the nearest neighbours are listed, so longer bonds may be left out. HSE06 often makes so wide a gap too narrow, by a few tenths of an eV or, in the widest, by over 2 eV, so levels may lie further from one edge or both than is given, and one just inside the true gap may be missed. The edges' error also passes into the formation energies of charged states, and of those with a shallow or localised carrier.", "The remaining notes are on the crystal's structure and ground state.", "The crystal lies 65 meV per atom above another structure of this formula, one from the Materials Project in space group I4_1/a."]}, "run_times": {"this_property": ["Our DFT code, r²SCAN single point (20 atoms, 54 k-points): 9 s on 4 vCPUs (AMD EPYC).", "Our DFT code, HSE06 single point (20 atoms, 54 k-points): 46 s on 16 vCPUs (AMD EPYC).", "Our DFT code, r²SCAN single point with band energies (20 atoms, 96 k-points, bands at 4 k-points): 15 s on 4 vCPUs (AMD EPYC).", "Our DFT code, r²SCAN DFPT Γ-point phonons, permittivity and Born charges with their ground state (20 atoms, 72 k-points, further k-points of its own for the field's response): 61 s on 16 vCPUs (AMD EPYC).", "pydefect, finite-size charge corrections, 11 runs: 2 s each on 4 vCPUs, summing to 22 s.", "Its runs, timed or not, include those on the perfect crystal, and any on an element, but not those behind its hull of competing phases."]}}